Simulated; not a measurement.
{"formula": "K3SbS4", "space_group": "Cmc2_1", "property": "the optical frequencies, with the atoms that move in each", "method": {"name": "lattice dynamics at Γ, starting from the crystal as relaxed in AM05", "program": "VASP 6.6.1", "run_in": "AM05", "as_run": ["VASP calculated the vibrations at Γ from displacements in AM05, for the relaxed crystal."], "in_general": "The harmonic frequencies at the zone centre of the primitive cell are calculated in the ground state's own method and magnetic order, for a metal or an insulator. They leave out the longitudinal shift, anharmonicity and the rest of the zone, so they can't show that a crystal is stable. Against 15 or more crystals' measurements, r²SCAN's and HSE06's highest frequency was typically 2 or 3% off, more if soft. Our DFT code gives the force constants, or VASP the forces on displaced atoms, from which our own scripts take them. The scripts impose the crystal's symmetry and the acoustic sum rule, and find the modes."}, "notes": ["VASP calculated the vibrations at Γ from displacements in AM05, for the relaxed crystal."], "caution": "Some of these results are doubtful; see the notes after them.", "structure": {"cell": {"a": 10.788, "b": 11.481, "c": 7.76}, "sites": [["K", "4a", 0, 0.1951, 0], ["K", "8b", 0.2193, 0.4624, 0.0064], ["Sb", "4a", 0, 0.2586, 0.5013], ["S", "4a", 0, 0.0754, 0.3642], ["S", "4a", 0, 0.4076, 0.2927], ["S", "8b", 0.1777, 0.2752, 0.6742]], "relaxed_in": "AM05", "starting_structure": "a measured one from the Crystallography Open Database"}, "values": {"lowest_optical_vibration_at_Γ_in_cm⁻¹": 8, "highest_vibration_at_Γ_without_the_longitudinal_shift_in_cm⁻¹": 372}, "notes_on_the_results": {"notes": ["Optical vibrations at Γ in cm⁻¹, each with the element that has the largest share of its kinetic energy: 8 (72% K), 47 (49% K), 47 (83% K), 50 (44% Sb), 52 (38% Sb), 52 (83% K), 56 (53% K), 73 (78% K), 73 (83% K), 85 (52% S), 85 (50% S), 92 (56% S), 96 (84% K), 103 (48% K), 103 (61% S), 105 (82% S), 105 (85% K), 112 (72% K), 118 (79% K), 119 (52% K), 122 (79% K), 122 (81% K), 123 (55% K), 125 (79% K), 128 (57% K), 130 (62% K), 135 (61% K), 161 (95% S), 161 (96% S), 164 (93% S), 165 (99% S), 176 (78% S), 176 (77% S), 177 (80% S), 184 (84% S), 184 (78% S), 185 (81% S), 348 (99% S), 348 (99% S), 356 (76% S), 360 (76% S), 363 (76% S), 365 (73% S), 368 (73% S), 372 (73% S). In a polar crystal these are the transverse frequencies.", "The lowest frequency is too near zero to tell whether the crystal would distort, since for such a vibration a real one under 20 cm⁻¹ can't be told from an imaginary one.", "Each element's frequency in cm⁻¹, if one of its atoms moved in every primitive cell, all in step, with the other atoms held, as a root mean square over sites and directions: K 100, Sb 202 and S 220. The root mean square of all the frequencies at Γ, with the three acoustic ones as zero, is 182 cm⁻¹."], "on_the_method": {"caveats": ["The lowest frequency is too near zero to tell whether the crystal would distort, since for such a vibration a real one under 20 cm⁻¹ can't be told from an imaginary one."]}}, "run_times": {"this_calculation": ["VASP, AM05 forces in one displaced cell for Γ phonons, 28 runs (16 atoms, 32 k-points): 2.2 to 5.2 min each on 16 vCPUs, summing to 95 min."]}}